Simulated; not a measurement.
{"formula": "TlCuThSe3", "space_group": "Cmcm", "property": "point defect", "of": {"defect": "Cr on Cu's site"}, "method": {"name": "r²SCAN+rVV10 supercell at one k-point, searched from several starting structures in PBEsol, corrected for its size, and set against HSE06's band edges", "program": "VASP 6.6.1, with our DFT code for the band edges and the permittivity, and pydefect 0.10.1 for the correction", "known_error": "Twenty-nine levels of Ti to Cu, nearly all in tetrahedral semiconductors, were 0.2 eV from measured ones on average, but both in gaps of over 3.5 eV were 0.8 too high; formation energies were 0.5 eV off for Schottky and Frenkel pairs, nearly all in halides, and a like calculation of neutral oxygen vacancies was 0.8 eV off."}, "notes": ["Charges from +3 to −3 were calculated, in a supercell of 48 atoms whose images lie 9.5 Å apart. There, at one mean-value k-point, away from Γ, VASP relaxed 41 defect structures with PBEsol, and then, with r²SCAN+rVV10, the best at each charge that the defect held. A relaxation stops, often at its first step in the second functional, once it is predicted to gain under 4 meV more in the first or 8 meV in the second, and that gain is counted. One that runs out of steps may have up to 50 meV left. The size correction (after Kumagai and Oba) uses a static permittivity of 15 to 21 by axis.", "The remaining notes are on the crystal's structure and ground state.", "r²SCAN+rVV10 puts Cu's and Ag's filled d levels too high, so such a compound's gap is typically 0.6 to 1.1 eV too narrow, and can close."], "caution": "Some of these results are doubtful; see the notes after them.", "values": {"host_band_gap_eV": 2.26, "stable_charges": [2, 1, 0, -1], "transition_levels": [{"charges": "+2/+1", "above_valence_band_eV": 0.15, "below_conduction_band_eV": 2.11}, {"charges": "+1/0", "above_valence_band_eV": 0.72, "below_conduction_band_eV": 1.54}, {"charges": "0/-1", "above_valence_band_eV": 2.19, "below_conduction_band_eV": 0.07}], "formation_energy_with_fermi_level_at_valence_band_top_eV": {"+2": 0.12, "+1": 0.27, "0": 0.99, "-1": 3.18, "-2": 5.57, "-3": 8.33}, "formation_energy_with_fermi_level_in_mid_gap_eV": 0.99, "growth_for_these_energies": {"favours_the_defect": "most", "chemical_potentials_from_elements_at_0_K_eV": {"Cr": -0.76, "Cu": 0.0}, "in_equilibrium_with": ["elemental Cu", "solid ThSe₂ from the Materials Project", "solid TlCr₃Se₅ from the Materials Project", "solid Tl₂ThSe₃ from Alexandria"]}, "unpaired_electrons": {"+2": 3, "+1": 4, "0": 5, "-1": 4}, "capture_of_a_carrier": {"charge_before": 1, "captures": "electron", "zero_phonon_line_eV": 1.54, "relaxation_energy_eV": 0.36, "mean_phonon_energy_meV": 16, "huang_rhys_factor": 22.6, "classical_barrier_to_nonradiative_capture_eV": 0.95, "emission_peak_if_radiative_eV": 1.17, "emission_width_at_300_K_eV": 0.33}}, "structure": {"cell": {"a": 4.173, "b": 14.232, "c": 10.887}, "sites": [["Tl", "4c", 0, 0.2518, 0.25], ["Cu", "4c", 0, 0.5343, 0.25], ["Th", "4a", 0, 0, 0], ["Se", "4c", 0, 0.9328, 0.25], ["Se", "8f", 0, 0.367, 0.5664]], "relaxed_in": "r²SCAN+rVV10", "starting_structure": "a measured one from the Crystallography Open Database"}, "ground_state": {"method": "r²SCAN+rVV10", "program": "our DFT code", "energy_above_hull_meV_per_atom": 0, "magnetic_order": "none"}, "notes_on_the_results": {"notes": ["Aligned by the mean electrostatic potential, HSE06's valence-band top lies 0.33 eV below r²SCAN+rVV10's, and its conduction-band bottom 0.05 eV above r²SCAN+rVV10's, whose gap is 1.88 eV with the supercell's settings. These values leave out spin–orbit coupling, which narrows the ground state's gap by 0.02 eV. Unless it is said below, a deep level stays put while those edges move, so its depth changes by that edge's shift.", "At a charge of +2, with three unpaired electrons and 84% of the atoms' spin on one Cr, it has 4 Se at 2.43 to 2.46 Å, where Cu had 4 Se at 2.44 to 2.54 Å. At a charge of +1, with four unpaired electrons and 91% of the atoms' spin on one Cr, it has 4 Se at 2.51 Å, where Cu had 4 Se at 2.44 to 2.54 Å. At a charge of 0, with five unpaired electrons and 91% of the atoms' spin on one Cr, it has 4 Se at 2.54 to 2.60 Å, where Cu had 4 Se at 2.44 to 2.54 Å. At a charge of −1, with four unpaired electrons and 88% of the atoms' spin on one Cr, it has 4 Se at 2.56 to 2.64 Å, where Cu had 4 Se at 2.44 to 2.54 Å.", "At a charge of +1 the defect can capture an electron from the conduction-band bottom, which frees 1.54 eV. The atoms then move, by 3.6 amu^½ Å in mass-weighted distance, and give 0.36 eV to phonons, so the emission peaks at 1.17 eV. Of that relaxation, 0.13 eV is the correction for the cell's size, mostly for the ions' polarisation beyond it. The motion and its forces are only those within the cell. By the forces that set off that motion, the phonons' mean energy is 16 meV, and so the Huang–Rhys factor is 23. That makes the band 0.18 eV wide at half its height in the cold, and 0.33 eV at 300 K. The two states' parabolas cross 0.95 eV up, which is the classical barrier to capture without light. Any error in HSE06's gap passes into these energies. Stiff modes rule the phonons' mean energy, so the Huang–Rhys factor is a lower bound. This isn't the light of a transition within Cr's own d or f shells, which wasn't calculated. In our tests in GaN, this method's emission peaks were 0.15 to 0.9 eV too low.", "Where Cr has a partly filled d or f shell, its levels are less sure, since r²SCAN misplaces such a shell. Much of the conduction-band bottom lies on Th, whose 5f levels r²SCAN+rVV10 misplaces, so the defect's levels are less sure than usual. That near the valence-band top, and at so high a charge, (+2/+1) may not lie in the gap at all, given the error of the correction for the cell's size.", "These numbers aren't settled, and are only for information. With the Fermi level at the valence-band top, the formation energy came out at 0.32 eV at a charge of +3.", "The level (+2/+1) lies inside r²SCAN's own valence band, and would leave the gap if it moved with that edge to HSE06's. The level (0/−1) lies so near the conduction-band bottom that the charge −1 may not be stable. Only the nearest neighbours are listed, so longer bonds may be left out."]}, "run_times": {"this_property": ["Our DFT code, r²SCAN single point, 2 runs (12 atoms): 15 s (48 k-points) and 26 s (144 k-points) on 4 vCPUs (AMD EPYC).", "Our DFT code, r²SCAN single point with band energies (12 atoms, 48 k-points, bands at 52 k-points): 11 s on 16 vCPUs (AMD EPYC).", "Our DFT code, r²SCAN single point with band energies (12 atoms, 48 k-points, bands at 16 k-points): 23 s on 4 vCPUs (AMD EPYC).", "Our DFT code, HSE06 single point with band energies (12 atoms, 48 k-points, bands at 2 k-points): 3.6 min on 16 vCPUs (Intel Xeon).", "Our DFT code, r²SCAN single point with band energies (12 atoms, 81 k-points, bands at 4 k-points): 17 s on 4 vCPUs (Intel Xeon).", "Our DFT code, r²SCAN DFPT Γ-point phonons, permittivity and Born charges with their ground state (12 atoms, 81 k-points, further k-points of its own for the field's response): 50 s on 16 vCPUs (AMD EPYC).", "pydefect, finite-size charge corrections, 43 runs: 1 to 3 s each on 4 vCPUs, summing to 85 s.", "Its runs, timed or not, include those on the perfect crystal, and any on an element, but not those behind its hull of competing phases."]}}